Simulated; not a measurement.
{"what": "Modifying a surface, as before an etch: added HF, on bare bixbyite Y₂O₃(111)", "coverage": "1 HF molecule in the cell, which is 0.5 per nm², or 1 for each (1×1) cell of the unreconstructed face", "series": "The coverage changes, through 1, 3, 6, 9, 12 and 18 in the cell.", "method": "Plane-wave PAW DFT in our DFT code, with a smooth cutoff centred on 570 eV, a Γ-centred 2×2 mesh, a dipole correction, and Gaussian smearing of 0.02 eV, extrapolated to zero. Slabs and gases were relaxed in r²SCAN+rVV10. RPBE, rev-vdW-DF2 and HSE06 are single points on the r²SCAN+rVV10 structures and lattice, and of those only rev-vdW-DF2 has dispersion. The cell keeps the untreated lattice, so a modified layer can be strained. Energies have no zero-point, thermal or spin–orbit terms, and none is a barrier. Each slab's energy had a search for lower electronic states, spin-polarised ones included (a lighter one in HSE06). Each gas is the lowest of a few shapes, in each functional's own lowest spin, which needn't be the measured ground state.", "starting_surface": "Y₄₈O₇₂, over 194.0 Å². The slab was cut from the bulk crystal, with 3 trilayers, of which the lowest is held. Its back is bare and relaxed.", "search": "Basin hopping with short anneals, on the learned potentials PET-MAD-XS and PET-MAD-S (1.6), which have no spin, tried 5,501 structures, with the added atoms on the surface, in its bonds and beneath it. The lowest structures with other added elements were also tried here, first on a learned potential. The surface's own atoms could move, but none was added or lost. A structure didn't count if a molecule had come off (but for a hydride that hydrogen bonds hold), if two like added atoms had bonded, if one lay among the held atoms, or if it stood over 6 Å above the starting top. DFT calculated 16 of them and relaxed 9, with PET-MAD-S choosing the optimiser's steps. The lowest in this cell needn't be the real surface's form, nor one that it can reach.", "known_errors": "This surface's values haven't been checked against measurements. On elemental metals, r²SCAN+rVV10 overbound 14 measured adatoms by a mean 12% of their bonds (0.41 eV), and RPBE erred by 5%. Against nine measured enthalpies of reactions among main-group gases, the bare electronic energies were off by a mean 2% (0.16 eV) in r²SCAN+rVV10, 8% in RPBE, 5% in rev-vdW-DF2 and 2% in HSE06. Against four of tungsten's fluorides, which also lack spin–orbit coupling, r²SCAN+rVV10 overbound by a mean 7% (0.9 eV). Removal energies haven't been checked against measurements, and aren't etch rates. They can jump by several eV between coverages, with how well the hole heals. Of about 1,600 whose remaining atoms another calculation also reached, a fifth were over 10% lower with the rest in its lowest known form. RPBE's removal energies can be far below the others'. In one test each on Si, TiN and HfO₂, relaxing the slabs in RPBE at its own volume raised them by 1, 5 and 19% (up to 0.65 eV), which closed under a fifth of that difference. A second search, twice as hard and from another seed, ended over 0.05 eV a cell above or below the first in 3 of 78 plain overlayers, and in 33 of 76 rebuilt layers. Those 33 differed by a median 3% of the mean reaction energy (0.04 eV), and four by over 10%. On the same structures and one k-point, VASP differed from our DFT code by a mean 0.7% in both 173 reaction energies (0.01 eV) and 100 removal energies (0.03 eV).", "lowest_structure_in_r²SCAN+rVV10": "The added atoms lie on the surface, and break none of its back bonds. Still whole: 0 of the 1 HF.", "reaction_energies_eV (negative is downhill)": [{"reaction": "HF(g) → HF(surface, split or whole)", "mean_from_the_starting_surface": {"r²SCAN+rVV10": -3.07, "RPBE": -2.46, "rev-vdW-DF2": -2.82, "HSE06": -2.79}, "methods_on_its_sign": "they agree"}], "the_modified_layer": {"about": "All in r²SCAN+rVV10, as means over each group. For the surface's own atoms, two numbers are the values before and after the modification. Bonds are judged by distance. A back bond joins two of the starting surface's atoms, other than H and terminal groups, and counts as broken once it's 25% longer or another atom has gone into it. ICOHP (more negative for a stronger covalent bond, and not a bond energy) and the bond order ICOBI come from our DFT code's own, still provisional projection, and compare only between bonds of the same elements. Bader's charges are left out where their basins are in doubt. Löwdin's depend on the projection, and show only trends. An H on an anion can lie near enough to Y to count as bonded to it, here and in the removals, which is only a contact.", "added_atoms": [{"atoms": "1 F, bonded to 3 Y", "height_over_those_Å": 1.17, "Bader_charge_e": -0.86, "Löwdin_charge_e": -0.56, "F–Y": {"length_Å": 2.499, "range_Å": [2.4, 2.64], "ICOHP_eV": -2.06, "ICOBI": 0.23}}, {"atoms": "1 H, bonded to 1 O", "height_over_those_Å": 0.94, "Bader_charge_e": 0.57, "Löwdin_charge_e": 0.4, "H–O": {"length_Å": 0.962, "ICOHP_eV": -9.36, "ICOBI": 0.82}}], "lowest_and_highest_added_atom_over_the_starting_top_Å": [0.21, 1.16], "mean_distance_to_the_nearest_like_added_atom_Å": {"F": 14.97, "H": 14.97}, "the_surface's_atoms": [{"atoms": "1 O, bonded to 1 H of the added atoms", "rise_Å": 0.22, "Bader_charge_e": [-1.44, -1.36], "change_of_Löwdin_charge_e": -0.01, "back_bonds_an_atom": {"before": 3.0, "kept": 3.0}, "kept_back_bonds": {"to": "Y", "length_Å": [2.198, 2.417], "ICOHP_eV": [-4.43, -2.65], "ICOBI": [0.621, 0.32]}}, {"atoms": "3 Y, bonded to 1 F of the added atoms", "rise_Å": 0.11, "Bader_charge_e": [2.18, 2.24], "change_of_Löwdin_charge_e": 0.06, "back_bonds_an_atom": {"before": 5.0, "kept": 5.0}, "kept_back_bonds": {"to": "O", "length_Å": [2.231, 2.271], "ICOHP_eV": [-4.04, -3.68], "ICOBI": [0.555, 0.495]}}], "broken_back_bonds_in_the_cell": 0}, "levels_eV": {"about": "The edges are the highest filled and lowest empty levels on the mesh, from the vacuum over the top face. The whole slab's are often states of its untreated back, so the upper half's take only levels with a third or more of their weight above about the starting slab's middle, and can jump by 1 eV or more as a level crosses that share. They are a thin slab's, which may be surface states, and aren't the bulk's ionisation energy or electron affinity.", "edges": {"r²SCAN+rVV10": {"before": {"whole_slab": [-5.7, -2.19], "upper_half": [-5.7, -2.19]}, "after": {"whole_slab": [-5.55, -2.03], "upper_half": [-5.66, -2.03]}}, "HSE06": {"before": {"whole_slab": [-6.37, -1.99], "upper_half": [-6.37, -1.99]}, "after": {"whole_slab": [-6.21, -1.83], "upper_half": [-6.33, -1.65]}}}, "rise_of_the_vacuum_level_over_the_held_atoms'_potential": {"r²SCAN+rVV10": -0.15, "RPBE": -0.13, "rev-vdW-DF2": -0.15, "HSE06": -0.15}}, "other_structures": {"others_that_r²SCAN+rVV10_relaxed_to_within_0.01_to_0.2_eV_a_cell": 5, "some_with_other_sites_or_bonds (which needn't be the next lowest)": [{"r²SCAN+rVV10_energy_above_this_one_eV_a_cell": 0.03, "added_atoms": "1 F bonded to 3 Y; 1 H bonded to 1 O. Broken bonds of the surface's own: 2. New ones: 2."}]}, "structure": {"about": "Relaxed in r²SCAN+rVV10, in Cartesian Å, and without its 62 deepest atoms.", "cell": [[14.966, 0.0, 0.0], [-7.483, 12.961, 0.0], [0.0, 0.0, 28.0]], "added": ["H -5.59 12.12 11.20", "F -3.87 8.74 10.24"], "others": ["O -5.67 11.94 10.26", "O 5.68 11.94 10.03", "O 0.00 2.05 10.01", "O 7.29 8.66 9.78", "O 11.36 2.33 9.72", "O 3.79 1.93 9.71", "O 9.40 5.25 9.58", "O 4.02 8.60 9.58", "O 5.75 5.51 9.58", "O 7.30 2.23 9.58", "O -2.01 12.14 9.56", "O -2.07 5.23 9.56", "Y 9.15 9.73 9.25", "Y 9.37 3.04 9.22", "Y 5.40 3.34 9.22", "Y 7.67 6.58 9.19", "Y 14.89 0.01 9.17", "Y 11.54 0.18 9.15", "Y 1.84 2.84 9.12", "Y -3.75 6.57 9.10", "Y 5.64 9.97 9.02", "Y 7.38 0.05 9.00", "Y -1.66 3.14 9.00", "Y 3.85 6.52 8.99", "Y -3.92 12.86 8.89", "Y -2.01 10.03 8.88", "Y 2.17 9.53 8.79", "Y -0.32 6.30 8.75", "O 0.27 10.71 8.72", "O 1.67 7.30 8.67", "O -1.88 7.84 8.53", "O 9.46 0.74 8.40", "O 3.38 4.37 8.39", "O 9.47 7.82 8.27", "O 3.62 11.13 8.25", "O 0.33 4.23 8.23", "O -4.06 10.65 8.21", "O 7.65 10.95 8.04", "O 1.68 1.00 7.96", "O 13.20 0.93 7.96", "O 9.28 3.36 7.06", "O 5.75 3.23 7.05", "O 7.38 6.33 7.03", "O 11.32 6.19 6.85", "O 7.14 0.06 6.83", "O 3.97 6.74 6.82", "O 5.47 9.47 6.72", "O -2.01 3.50 6.68", "O 4.05 0.01 6.66", "O -1.74 9.97 6.65", "O 1.96 9.44 6.61", "O -0.27 6.50 6.56", "Y 9.11 1.17 6.23", "Y 0.27 10.91 6.23", "Y 3.95 4.48 6.22", "Y -2.13 7.76 6.21", "Y 1.83 7.22 6.20", "Y 9.38 7.28 6.17"]}, "run_times": ["r²SCAN+rVV10 relaxation of the starting surface in our DFT code, with other functionals' single points (120 atoms): 1,367 s on 16 vCPUs (Intel Xeon).", "r²SCAN+rVV10 relaxations of a gas in our DFT code, with other functionals' single points (2 atoms): 1,851 s on 8 vCPUs (AMD EPYC).", "relaxations with the treatment undone, on the learned potential PET-MAD-S (1.6): 185 s on 16 vCPUs (Intel Xeon).", "HSE06 single points in our DFT code, from r²SCAN+rVV10's states (120 atoms): 60 s on one H200.", "basin hopping on the learned potentials PET-MAD-XS and PET-MAD-S (1.6), 2 runs (122 atoms): 781 to 1,562 s each on 16 vCPUs (AMD EPYC).", "r²SCAN+rVV10 relaxations of a coverage's candidates in our DFT code, with other functionals' single points (122 atoms): 5,838 s on 16 vCPUs (AMD EPYC 9755).", "relaxations with a learned potential, and not DFT (122 atoms): 1 s on one shared H100.", "a look for atoms to remove, on the learned potential PET-MAD-S (1.6): 1 s on 16 vCPUs (AMD EPYC 9755).", "HSE06 single points in our DFT code, from r²SCAN+rVV10's states (122 atoms): 3,923 s on 32 vCPUs (AMD EPYC 9755)."]}